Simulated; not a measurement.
{"formula": "CuMgCl4", "space_group": "P2_1/c", "property": "magnetic ground state among collinear orders", "method": {"name": "r²SCAN+rVV10", "program": "dft", "known_error": "On insulators without a U in our tests, it told rightly whether a magnet has a net moment or is an antiferromagnet in 124 of 135, missed measured ordered moments by 0.4 μB on average, and gave an order to 9 of 22 that really have none. Its competing phases and elements may have used any of our builds. Put on one zero, their energies agreed within 0.13 meV per atom in nine of ten, but about one magnetic run in fifty ended in another state."}, "notes": ["The moments are spins alone, and a site's is that within a sphere whose radius is about 0.4 of its atom's shortest bond.", "A label such as Cl1 counts that element's sites, in the structure's order.", "Without a U, the gap in r²SCAN+rVV10 of a compound with moments on an open d shell can be several times too narrow."], "caution": "Some of these results are doubtful; see the notes after them.", "structure": {"cell": {"a": 6.059, "b": 3.639, "c": 12.902, "beta": 116.79}, "sites": [["Cu", "2a", 0, 0, 0], ["Mg", "2d", 0.5, 0, 0.5], ["Cl", "4e", 0.2055, 0.0021, 0.8844], ["Cl", "4e", 0.284, 0.579, 0.1208]], "relaxed_in": "r²SCAN+rVV10", "starting_structure": "a calculated one from the Alexandria database"}, "values": {"magnetic_order": "antiferromagnetic", "kind_of_order_is_decided_in_this_method": true, "net_moment_μB_per_formula_unit": 0.0, "site_moments_μB": {"Cu": [0.59, -0.59], "Cl1": [0.08, -0.08], "Cl2": [0.08, -0.08]}, "list_of_orders": [{"order": "the ground state's order (spins opposed in none of the Cu–Cu pairs at 3.64 Å, all at 6.06 Å and all at 6.70 Å)", "energy_meV_per_magnetic_atom": -1.6}, {"order": "spins opposed in all of the Cu–Cu pairs at 3.64 Å, none at 6.06 Å and half at 6.70 Å", "energy_meV_per_magnetic_atom": -1.2}, {"order": "spins opposed in none of the Cu–Cu pairs at 3.64 Å, all at 6.06 Å and half at 6.70 Å", "energy_meV_per_magnetic_atom": -1.1}, {"order": "spins opposed in none of the Cu–Cu pairs at 3.64 Å, all at 6.06 Å and none at 6.70 Å", "energy_meV_per_magnetic_atom": -0.5}, {"order": "parallel spins", "energy_meV_per_magnetic_atom": 0}]}, "ground_state": {"method": "r²SCAN+rVV10", "program": "dft", "energy_above_hull_meV_per_atom": 25}, "notes_on_the_results": {"notes": ["By their coarse meshes of k-points, the list's energies can be several meV off.", "Spins are parallel out to 3.64 Å, and opposed in all of the Cu–Cu pairs at 6.06 Å and in all at 6.70 Å. The spins form alternating (1 0 −2) layers, 5.3 Å apart.", "This is the lowest state found from 14 collinear starts. The list's distances and energies, per Cu, are from rougher runs with fewer k-points, on the structure relaxed from parallel spins. With the full k-points, and relaxed only where that promised a gain, this state lies 1.6 meV per Cu below parallel spins. Relaxing this order promised next to no gain, so its structure is the one to which the parallel start relaxed. The list leaves out further states, from +0.3 up."]}}